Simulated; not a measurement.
{"material": "amorphous Zn₆₃Hf₂₈Ga₉ oxide", "family": "amorphous oxide semiconductors", "design": {"base": "Zn", "second": "Hf", "second_percent": 28, "third": "Ga", "third_percent": 9, "fourth": null, "fourth_percent": 0}, "nominal_atomic_percent": {"Ga": 3.87, "Hf": 12.04, "O": 56.99, "Zn": 27.1}, "method": "One cell of this glass, which learned potentials quenched from the melt and DFT then relaxed. One cell's values scatter about the glass's. Springs kept the hot anions from pairing. So fast a quench leaves more disorder than a real glass has, and the composition may really crystallise or unmix. VASP then calculated the cells in r²SCAN+rVV10 at one k-point, without spin. A cell counts as relaxed if no force is over 0.15 eV/Å. A learned potential proposes how the ions follow a strain or a field, and directions in which it slides are pinned. That can leave one cell's modulus a fifth too high. The moduli are Voigt's averages, an upper bound. Neighbours are counted within 1.32 times the cation's usual distance to its three nearest anions, and their means are over the cations. The mean bond length averages each kind of bond's median. The formation energy is from the elements' crystals and molecules, whose runs had their own cutoff and k-meshes, with no correction. The electrons' responses are plain r²SCAN's. ε∞ is from our DFT code, by perturbation theory on a 3×3×3 mesh, with the cells as VASP had relaxed them. The ions' part of κ is VASP's, with Born charges from a finite field at one k-point. The spectrum is VASP's, of independent electrons on a 3×3×3 mesh, with the empty bands raised by HSE06's shift. Tauc's line is fitted where α is 30,000 to 200,000 per cm, and no gap is given where it ends well below the cells' lowest transitions. The index is at 633 nm, from our DFT code's ε∞, with that spectrum's dispersion.", "check_against_measurements": {"summary": "Against measurements on dense films and bulk glasses of oxides and oxynitrides, this method's mean error, and its root-mean-square error in a change, were: density 1% low and 5% (45 cases); Young's modulus 18% low and 21% (29 cases); index 1% high and 3% (34 cases); dielectric constant κ 3% low and 37% (76 cases); Tauc gap 13% low and 23% (31 cases, and 1 with no value). Over amorphous materials of all sorts, they were 1% high and 2% for 50 bond lengths, and 1% high and 13% for 53 coordination numbers. No formation energy or thermal conductivity was compared. Those cases had ε∞ from VASP's finite field at one k-point, so the index and κ with our DFT code's ε∞ haven't been compared with measurements.", "properties": {"density": {"bar": "met", "least_change_taken_as_resolved": "12%"}, "Young's modulus": {"bar": "missed, with an error in a change of 21% (23% among films), against a bar of 11% and 64% for predicting no change", "least_change_taken_as_resolved": "26%"}, "refractive index": {"bar": "missed, with an error in a change of 4.1% among films, against a bar of 3.5% and 19% for predicting no change", "least_change_taken_as_resolved": "7%"}, "dielectric constant κ": {"bar": "missed, with an error in a change of 37% (45% among films), against a bar of 15% and 90% for predicting no change", "least_change_taken_as_resolved": "57%"}, "mean bond length": {"bar": "missed, with an error in a change of 2.7% among films, against a bar of 2% and 22% for predicting no change", "least_change_taken_as_resolved": "4%"}, "mean coordination number": {"bar": "missed, with an error in a change of 13% (15% among films), against a bar of 10% and 69% for predicting no change", "least_change_taken_as_resolved": "17%"}}}, "atoms_in_the_cell": {"Ga": 4, "Hf": 12, "O": 57, "Zn": 27}, "density_g_per_cm3": 6.8, "youngs_modulus_gpa": 95.008, "mean_coordination": 4.605, "mean_bond_length_angstrom": 2.004, "formation_energy_ev_per_atom": -2.35, "static_dielectric_constant": 15.007, "refractive_index": 2.037, "bulk_modulus_gpa": 107.423, "shear_modulus_gpa": 35.121, "electronic_dielectric_constant": 4.013, "hse06_gap_between_levels_at_gamma_ev": 3.601, "failures": [], "structure_from_the_learned_potential": {"cubic_cell_side_angstrom": 10.783, "positions_angstrom": {"Ga": [[10.685, 2.269, 6.379], [6.603, 5.366, 10.687], [8.096, 6.283, 6.702], [1.529, 8.156, 10.433]], "Hf": [[1.092, 3.652, 1.525], [8.851, 3.925, 8.827], [6.949, 9.449, 6.203], [4.871, 8.37, 2.567], [6.114, 1.597, 4.676], [8.02, 3.442, 1.874], [7.822, 9.343, 3.15], [10.557, 6.426, 2.471], [1.879, 9.273, 2.772], [9.489, 8.81, 8.512], [10.631, 1.102, 3.073], [5.332, 0.639, 1.242]], "O": [[2.201, 6.636, 9.5], [0.541, 1.501, 7.977], [0.836, 10.557, 1.483], [9.029, 3.046, 6.902], [5.009, 1.683, 2.91], [6.317, 10.29, 4.272], [3.705, 4.35, 3.919], [1.637, 2.155, 2.841], [7.583, 2.649, 3.683], [6.022, 10.612, 10.054], [1.525, 3.094, 6.003], [10.527, 7.854, 9.993], [6.271, 9.656, 1.697], [6.249, 3.424, 5.774], [7.075, 7.129, 0.077], [8.605, 9.12, 4.991], [0.931, 10.367, 4.129], [0.877, 4.905, 3.221], [8.857, 5.296, 2.503], [3.369, 8.365, 3.938], [6.015, 2.555, 8.619], [9.94, 2.7, 1.896], [3.387, 0.585, 7.882], [0.215, 5.353, 0.797], [4.738, 7.966, 9.112], [4.071, 1.503, 5.349], [8.14, 4.313, 10.665], [3.043, 3.638, 8.446], [2.975, 4.12, 1.038], [7.574, 9.134, 8.176], [10.033, 1.612, 4.844], [7.473, 5.171, 8.057], [9.054, 10.748, 2.444], [3.932, 1.482, 10.778], [0.494, 7.644, 4.222], [8.724, 1.961, 9.269], [1.757, 6.025, 6.17], [7.001, 0.7, 6.33], [7.003, 1.791, 1.03], [2.068, 9.751, 9.708], [6.275, 4.751, 1.699], [6.753, 7.348, 6.212], [10.441, 9.811, 7.164], [4.271, 6.896, 1.447], [10.73, 4.477, 8.724], [6.562, 7.624, 3.303], [1.263, 7.828, 1.491], [1.028, 2.21, 10.666], [9.388, 10.294, 10.129], [3.605, 9.981, 1.853], [9.179, 8.043, 2.131], [5.039, 5.002, 9.827], [9.041, 5.441, 5.375], [4.488, 5.572, 6.942], [5.011, 9.262, 6.666], [2.364, 9.208, 6.668], [9.615, 7.116, 7.404]], "Zn": [[3.611, 9.336, 8.36], [5.621, 4.282, 7.941], [3.698, 10.474, 5.938], [0.264, 5.981, 9.789], [2.285, 7.735, 5.435], [7.538, 6.617, 1.984], [4.91, 1.043, 8.968], [1.296, 3.083, 8.935], [4.0, 6.614, 10.333], [7.755, 0.693, 10.387], [5.177, 7.329, 7.303], [1.389, 10.526, 7.778], [2.209, 0.544, 0.246], [3.07, 2.307, 6.923], [6.418, 8.689, 9.882], [10.665, 6.364, 5.822], [10.427, 1.129, 9.784], [3.899, 3.419, 10.274], [10.503, 9.338, 5.255], [4.919, 4.673, 5.295], [1.881, 4.554, 4.793], [4.353, 4.979, 2.136], [8.252, 3.713, 5.172], [9.945, 9.486, 1.021], [7.517, 1.852, 7.639], [2.679, 5.493, 7.808], [3.324, 2.328, 3.656]]}}, "structure_relaxed_by_dft": {"cubic_cell_side_angstrom": 10.757, "positions_angstrom": {"Ga": [[10.653, 2.249, 6.364], [6.612, 5.362, 10.639], [8.072, 6.271, 6.671], [1.537, 8.139, 10.422]], "Hf": [[1.088, 3.65, 1.503], [8.85, 3.926, 8.793], [6.913, 9.423, 6.175], [4.871, 8.378, 2.587], [6.089, 1.592, 4.671], [8.003, 3.426, 1.856], [7.819, 9.311, 3.138], [10.537, 6.407, 2.472], [1.868, 9.238, 2.794], [9.454, 8.799, 8.5], [10.606, 1.101, 3.056], [5.301, 0.632, 1.229]], "O": [[2.197, 6.617, 9.474], [0.533, 1.502, 7.972], [0.835, 10.513, 1.494], [9.001, 3.048, 6.884], [4.999, 1.674, 2.901], [6.279, 10.244, 4.26], [3.697, 4.336, 3.901], [1.635, 2.143, 2.811], [7.552, 2.639, 3.664], [5.994, 10.584, 10.031], [1.524, 3.065, 5.98], [10.499, 7.853, 9.983], [6.275, 9.637, 1.694], [6.226, 3.414, 5.766], [7.1, 7.121, 0.072], [8.59, 9.103, 4.988], [0.946, 10.373, 4.139], [0.871, 4.879, 3.213], [8.846, 5.263, 2.506], [3.386, 8.41, 3.98], [5.969, 2.55, 8.608], [9.919, 2.689, 1.875], [3.357, 0.582, 7.855], [0.203, 5.343, 0.79], [4.725, 7.935, 9.115], [4.056, 1.484, 5.33], [8.142, 4.296, 10.636], [3.058, 3.634, 8.408], [2.971, 4.127, 1.003], [7.543, 9.106, 8.146], [9.977, 1.615, 4.824], [7.453, 5.169, 8.048], [9.032, 10.725, 2.42], [3.917, 1.483, 10.745], [0.525, 7.65, 4.186], [8.692, 1.971, 9.252], [1.75, 5.996, 6.152], [6.98, 0.697, 6.314], [6.972, 1.794, 1.028], [2.082, 9.734, 9.697], [6.265, 4.754, 1.693], [6.716, 7.323, 6.172], [10.397, 9.82, 7.167], [4.254, 6.901, 1.471], [10.73, 4.471, 8.681], [6.553, 7.603, 3.314], [1.274, 7.79, 1.501], [1.021, 2.204, 10.64], [9.354, 10.269, 10.102], [3.601, 9.963, 1.852], [9.163, 8.013, 2.144], [5.041, 4.994, 9.794], [9.025, 5.436, 5.333], [4.468, 5.567, 6.91], [4.98, 9.244, 6.669], [2.328, 9.164, 6.67], [9.598, 7.093, 7.397]], "Zn": [[3.611, 9.3, 8.334], [5.605, 4.275, 7.899], [3.651, 10.42, 5.891], [0.248, 5.98, 9.756], [2.277, 7.702, 5.427], [7.505, 6.568, 2.007], [4.884, 1.019, 8.929], [1.321, 3.069, 8.909], [3.985, 6.576, 10.335], [7.732, 0.691, 10.374], [5.166, 7.308, 7.307], [1.388, 10.501, 7.788], [2.203, 0.546, 0.26], [3.085, 2.304, 6.892], [6.404, 8.668, 9.873], [10.644, 6.339, 5.831], [10.386, 1.135, 9.763], [3.929, 3.404, 10.233], [10.487, 9.348, 5.265], [4.922, 4.692, 5.261], [1.88, 4.526, 4.779], [4.34, 4.965, 2.126], [8.26, 3.695, 5.129], [9.922, 9.44, 1.009], [7.479, 1.855, 7.633], [2.67, 5.491, 7.795], [3.313, 2.313, 3.635]]}}, "run_times": ["r²SCAN response to a field in our DFT code, 4 runs (100 atoms): 30 to 51 s each on one H100."]}